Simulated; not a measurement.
{"formula": "Ti2VGa", "space_group": "P4_2/mmc", "property": "relaxed structure and formation energy", "method": {"name": "r²SCAN", "program": "dft", "known_error": "On magnetic metals in our tests, it missed measured formation enthalpies by 0.08 eV per atom and volumes by 2% on average. Its competing phases and elements may have used any of our builds. Put on one zero, their energies agreed within 0.13 meV per atom in nine of ten, but about one magnetic run in fifty ended in another state."}, "notes": ["A learned potential took the relaxation's first steps, and DFT finished it. No distortion of lower symmetry was looked for, except any that an order of spins or orbitals brings, so the crystal may be unstable against one.", "The hull is built from a list of measured and predicted phases of these elements, in the same method. Most of those were relaxed by a learned potential and then loosely by DFT, which in a few left the potential's cell as it was.", "In our tests the cohesive energies of 22 transition metals missed by 0.4 eV per atom on average, and a compound carries its elements' errors in proportion.", "The states at the Fermi level are averaged over about 0.1 eV.", "The formation energy is relative to ω-Ti (lower in r²SCAN than its usual form), bcc V and α-Ga.", "Our list of phases has no other structure of this formula, so none was compared.", "r²SCAN can give a metal moments that are too large, or that the real one lacks, and can choose the wrong order."], "structure": {"cell": {"a": 4.977, "c": 5.018}, "sites": [["Ti", "4j", 0.2524, 0, 0], ["V", "2f", 0.5, 0.5, 0.25], ["Ga", "2c", 0, 0.5, 0]], "relaxed_in": "r²SCAN", "before_relaxation": {"source": "a calculated one from the Open Quantum Materials Database", "space_group": "P4_2/mmc", "cell": {"a": 4.969, "c": 4.921}, "sites": [["Ti", "4j", 0.2521, 0, 0], ["V", "2f", 0.5, 0.5, 0.25], ["Ga", "2c", 0, 0.5, 0]]}}, "values": {"formation_energy_eV_per_atom": -0.31, "energy_above_hull_meV_per_atom": 35, "cohesive_energy_eV_per_atom": 4.53, "band_gap_eV": 0.0, "states_at_fermi_level_per_eV_per_atom": 1.04, "unenhanced_sommerfeld_coefficient_mJ_per_K2_per_mol_of_atoms": 2.45, "density_g_per_cm3": 5.78, "volume_Å3_per_atom": 15.54, "magnetic_order": "antiferromagnetic", "kind_of_order_is_decided_in_this_method": true, "net_moment_μB_per_formula_unit": 0.0, "dimensions_of_bonding": 3, "is_polar": false, "nearest_neighbours_Å": {"Ti–Ti": 2.47, "V–V": 2.51, "V–Ga": 2.79}, "neighbours": {"Ti": "6 Ti (1 at 2.47, 1 at 2.51 and 4 at 3.07 Å), 4 Ga (2 at 2.79 and 2 at 2.80 Å) and 4 V at 3.05 Å", "V": "2 V at 2.51 Å (180° apart), 4 Ga at 2.79 Å and 8 Ti at 3.05 Å", "Ga": "4 V at 2.79 Å and 8 Ti (4 at 2.79 and 4 at 2.80 Å) [icosahedron]"}, "lowest_mixture_of_other_formulas": [{"formula": "Ti2Ga", "space_group": "P6_3/mmc", "share_of_atoms": 0.75, "formation_energy_eV_per_atom": -0.46, "structure_is_from": "the Materials Project"}, {"formula": "V", "share_of_atoms": 0.25}], "energy_above_that_mixture_meV_per_atom": 35}, "run_times": {"relaxation_and_ground_state": ["The learned potential PET-OMat, first guess at the structure, which DFT may not use (8 atoms): 7 s on 4 vCPUs (Intel Xeon).", "r²SCAN single point, 10 runs: from 7 s (8 atoms, 250 k-points, light settings) to 43 s (16 atoms, 128 k-points, spin-polarised, light settings) on 4 vCPUs (Intel Xeon), summing to 4.1 min.", "r²SCAN single point, 7 runs (16 atoms, spin-polarised): from 8 s (5×5×5 k-mesh, light settings) to 30 s (350 k-points) on 16 vCPUs, summing to 2.4 min.", "r²SCAN relaxation, 3 runs (spin-polarised): from 16 s (8 atoms, 320 k-points, 6 steps) to 30 s (16 atoms, 160 k-points, 8 steps) on 16 vCPUs (Intel Xeon), summing to 66 s.", "r²SCAN single point with band energies (16 atoms, 350 k-points, bands at 118 k-points, spin-polarised): 49 s on 16 vCPUs (Intel Xeon).", "Together these used 86 vCPU-minutes."]}}